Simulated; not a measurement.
{"formula": "Sr2ZnTeO6", "space_group": "C2/m", "property": "orbital make-up of the electronic states", "method": {"name": "r²SCAN, with Löwdin's projections of the states", "program": "our DFT code", "known_error": "In our tests on 61 crystals, our DFT code and VASP agreed within 0.05 eV on a centre and 1 point on a share nine times in ten, but another choice of orbitals often changes a share by 10 to 60% of itself, and typically moves a centre by 0.1 eV, or by 0.3 for an early metal's d and 0.7 for a metal's p."}, "notes": ["Our DFT code projects the states on free atoms' orbitals, made orthogonal by Löwdin's method, and our own script averages over energy, so counts and shares are approximate.", "A shell's centre is the mean energy of the middle 80% of its filled states, over all its element's atoms, and its marks are the means around their 10% and 90% points. Its count includes its share of the bonds, so a formally empty shell has one too.", "What a shell has below the lowest energy that is counted, as in the 2s bands of N, O and F, is left out, so its count can be short.", "In our tests against measurement (in arXiv:1505.05245 and arXiv:2007.11150), r²SCAN put the d states of Zn and Cd 1.6 to 3.2 eV too high.", "Energies are from the valence-band top, and states are counted down to −12 eV, or −17 for Zn 3d and Te 5s. A shell may have gaps between its marks, so its centre is a mean and needn't be a level. Weight in a distant band can pull a mark far out, and the centre too.", "The shares of the highest filled and the lowest empty state are means over any states that are degenerate with them. Those within 0.3 eV can differ, since a flatter band nearby can outweigh that state.", "The empty d shell of Sr is projected on for the shares, and not for the counts.", "The d shell of Sr is wide enough to take in part of the neighbours' states, so its weight in the filled states can be too high.", "These states are calculated without spin–orbit coupling, which would split Te 5p.", "The remaining notes are on the crystal's structure and ground state.", "The gap of an oxide of Zn, Cd, In or tetravalent Sn in r²SCAN is often half the real one."], "caution": "Some of these results are doubtful; see the notes after them.", "structure": {"cell": {"a": 9.71, "b": 5.612, "c": 5.671, "beta": 125.55}, "sites": [["Sr", "4i", 0.2501, 0, 0.7473], ["Zn", "2a", 0, 0, 0], ["Te", "2d", 0, 0.5, 0.5], ["O", "4i", 0.2598, 0, 0.2032], ["O", "8j", 0.03, 0.2588, 0.292]], "relaxed_in": "r²SCAN", "starting_structure": "a calculated one from the Open Quantum Materials Database"}, "values": {"filled_shells": {"Zn 3d": {"electrons_per_atom": 9.9, "centre_eV": -4.19, "lower_mark_eV": -5.3, "upper_mark_eV": -2.0}, "Te 5s": {"electrons_per_atom": 0.7, "centre_eV": -9.24, "lower_mark_eV": -9.9, "upper_mark_eV": -7.0}, "Te 5p": {"electrons_per_atom": 1.2, "centre_eV": -5.2, "lower_mark_eV": -6.2, "upper_mark_eV": -2.5}, "O 2p": {"electrons_per_atom": 5.2, "centre_eV": -2.01, "lower_mark_eV": -5.5, "upper_mark_eV": -0.4}}, "shares_within_0.3_eV_of_the_valence_band_top_percent": {"O 2p": 94, "Zn 3d": 2, "Sr 4d": 2, "the rest": 2}, "shares_within_0.3_eV_of_the_conduction_band_bottom_percent": {"O 2p": 28, "Te 5s": 25, "Sr 4d": 1, "the rest": 47}, "shares_of_the_highest_filled_state_percent": {"O 2p": 94, "Zn 3d": 4, "Sr 4d": 1, "the rest": 1}, "shares_of_the_lowest_empty_state_percent": {"O 2p": 26, "Te 5s": 24, "Sr 4d": 1, "the rest": 49}}, "ground_state": {"method": "r²SCAN", "program": "our DFT code", "energy_above_hull_meV_per_atom": 6, "magnetic_order": "none"}, "notes_on_the_results": {"notes": ["The rest of the states lies in shells that aren't named, such as most elements' outer s, or in no orbital, as between the atoms. At the conduction-band bottom it is so large that the named shells are a poor description. Most metals' empty p shells aren't projected on, so their neighbours' counts and shares take in part of that weight."]}, "run_times": {"this_property": ["Our DFT code, r²SCAN single point with density of states, 2 runs (10 atoms, 7×7×7 k-mesh, 14×14×14 k-mesh for the density of states): 31 to 46 s each on 16 vCPUs.", "Of these, the runs added for the analysis of the shells used 8.3 vCPU-minutes.", "Of these, the runs added for the analysis of the band edges used 12 vCPU-minutes."]}}